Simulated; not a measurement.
{"formula": "LiAlGe", "space_group": "F-43m", "property": "point defect", "of": {"defect": "Mg on Al's site"}, "method": {"name": "HSE06 supercell at one k-point, with the atoms held where r²SCAN left them after a search in PBEsol, and corrected for its size", "program": "VASP 6.6.1, with our DFT code for the band gap and the permittivities, and pydefect 0.10.1 for the correction"}, "notes": ["Charges from +1 to −1 were calculated, in a supercell of 48 atoms whose images lie 10.3 Å apart. There, at one mean-value k-point, away from Γ, VASP relaxed eight defect structures with PBEsol, and then, with r²SCAN, the best at each charge that the defect held. A relaxation stops, often at its first step in the second functional, once it is predicted to gain under 4 meV more in the first or 8 meV in the second, and that gain is counted. One that runs out of steps may have up to 50 meV left. The size correction (after Kumagai and Oba) uses a static permittivity of 16.9.", "Only the nearest neighbours are listed, so longer bonds may be left out.", "A shallow level's depth isn't the hybrid's own, since the model takes its mass and permittivity from the study in r²SCAN."], "caution": "Some of these results are doubtful; see the notes after them.", "structure": {"cell": {"a": 5.968}, "sites": [["Li", "4a", 0, 0, 0], ["Al", "4b", 0.5, 0.5, 0.5], ["Ge", "4c", 0.25, 0.25, 0.25]], "relaxed_in": "r²SCAN", "starting_structure": "a measured one from the Crystallography Open Database"}, "values": {"host_band_gap_eV": 0.42, "stable_charges": [0, -1], "transition_levels": [{"charges": "0/-1", "above_valence_band_eV": 0.02, "below_conduction_band_eV": 0.4, "kind": "shallow acceptor"}]}, "ground_state": {"method": "r²SCAN", "program": "our DFT code", "energy_above_hull_meV_per_atom": 0, "magnetic_order": "none"}, "notes_on_the_results": {"notes": ["VASP then ran HSE06 on two of the defect's structures and on the perfect cell, with the atoms held. Those are the states that were stable in r²SCAN or might become so, and the hybrid hasn't tested any other charge. The valence-band top is the perfect cell's highest level, moved by r²SCAN's step from its k-point to the true top, and the gap of 0.4 eV is HSE06's by our DFT code.", "As the Fermi level rises through the gap, the defect's charge goes from 0 to −1. (0/−1) is shallow: no deeper state of its hole was found, and a hydrogen-like model with a calculated band mass of 0.41 free-electron masses binds it by roughly 0.02 eV. No positive state was found to be stable in the gap.", "Counting from the valence-band top, the study from r²SCAN's energies, in the same gap, has (0/−1) shallow, about 0.02 eV from the valence-band top by a hydrogen-like model.", "At a charge of −1, it has 4 Ge at 2.66 Å and 6 Li at 2.96 Å, where Al had 4 Ge at 2.58 Å and 6 Li at 2.98 Å.", "In HSE06 some of the charge is in a band at a charge of 0, so that state is left out.", "These further numbers aren't settled. A state at a charge of 0 isn't counted, since some of the charge is in a band. If it is counted, then by HSE06's own states, at 0 and −1, (0/−1) lies 0.43 eV inside the valence band. The energy of so spread a hole depends on the cell. At its one k-point, the perfect crystal's highest filled level lies 0.82 eV below the valence-band top, and the hole gains up to 0.15 eV by exchange with itself.", "The remaining notes are on the crystal's structure and ground state.", "Learned potentials relaxed some other structures of this formula and put them higher, and DFT didn't calculate them, so one may still be lower.", "In r²SCAN, a gap as narrow as this crystal's is often half the real one, or less."], "on_the_method": {"known_error": "Only two deep acceptors' levels were checked, which were 0.06 and 0.13 eV deeper than measured."}}, "run_times": {"this_property": ["Our DFT code, r²SCAN single point (3 atoms, 6×6×6 k-mesh): 4 s on 4 vCPUs (AMD EPYC).", "Our DFT code, HSE06 single point with band energies (3 atoms, 7×7×7 k-mesh, bands at 2 k-points): 19 s on 16 vCPUs (AMD EPYC).", "Our DFT code, r²SCAN single point with band energies (3 atoms, 7×7×7 k-mesh, bands at 4 k-points): 5 s on 4 vCPUs (AMD EPYC).", "Our DFT code, r²SCAN DFPT Γ-point phonons, permittivity and Born charges with their ground state (3 atoms, 7×7×7 k-mesh, 10×10×10 k-mesh for the density and further k-points of its own for the field's response): 20 s on 4 vCPUs (AMD EPYC).", "pydefect, finite-size charge corrections, 8 runs: 2 s each on 4 vCPUs, summing to 16 s.", "Its runs, timed or not, include those on the perfect crystal, and the semilocal search for the defect's structures."]}}